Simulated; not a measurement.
{"formula": "MgPdIn3", "space_group": "P2_1/c", "property": "Bader charges", "method": {"name": "r²SCAN, with Bader's analysis of the density", "program": "our DFT code", "known_error": "In our tests on over 100 crystals, our DFT code's and VASP's mean charges of an element differed by 0.01 e in the median, and by about 0.3 e at most, in perchlorates, where our DFT code's match a calculation with all the electrons."}, "notes": ["Sites are numbered by element in the order of the structure's list, and are given only where an element's atoms differ by 0.05 e or more.", "A Bader charge is not an oxidation state: in a salt it's usually smaller, and in an alloy it also counts how the atoms share the space.", "Our own script averages the atoms' charges, and gives any maximum of the density on a bond between two like atoms of a non-metal or metalloid to those atoms.", "Electrons between the atoms, as in an electride, count as an atom's unless the density has a maximum there."], "structure": {"cell": {"a": 7.977, "b": 5.822, "c": 9.435, "beta": 105.68}, "sites": [["Mg", "4e", 0.1263, 0.2487, 0.1562], ["Pd", "4e", 0.1958, 0.0055, 0.9207], ["In", "4e", 0.1264, 0.7482, 0.1559], ["In", "4e", 0.3061, 0.0099, 0.4495], ["In", "4e", 0.4939, 0.5021, 0.6698]], "relaxed_in": "r²SCAN", "starting_structure": "a calculated one from the Alexandria database"}, "values": {"mean_charges_e": {"Mg": 1.55, "Pd": -1.24, "In": -0.1}, "charges_of_unlike_sites_e": {"In1": -0.32, "In2": -0.08, "In3": 0.09}, "mean_basin_volumes_Å3": {"Mg": 6.5, "Pd": 24.2, "In": 24.9}}, "ground_state": {"method": "r²SCAN", "program": "our DFT code", "energy_above_hull_meV_per_atom": 27, "magnetic_order": "none"}, "run_times": {"this_property": ["Our DFT code, r²SCAN single point with Bader charges (20 atoms, 240 k-points): 83 s on 16 vCPUs (Intel Xeon)."]}}